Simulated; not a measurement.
{"material": "amorphous SiO₂/largely crystalline HfO₂ with an oxide layer of 75% Dy and 25% Gd", "family": "dipole layers between amorphous silica and largely crystalline hafnia", "design": {"dopant": "Gd", "codopant": "Dy", "share": 75}, "added_cations_1e14_per_cm2": {"Dy": 5.44, "Gd": 1.81}, "method": "Learned potentials made this structure. NEP89 quenched the two films, and PET-MAD relaxed them, and then, with every mass set to 25 u, melted the middle of the stack at 5000 K, held it at 3200 K for 4.5 ps, cooled it to 1400 K in 9 ps and then to 100 K, and relaxed it. r²SCAN in VASP at 420 eV (PAW, Γ point, dipole correction) then relaxed it for up to 12 steps, towards 0.12 eV/Å. Atoms tagged 0 stayed where the potentials put them, and those tagged 2 moved as one body. A threshold shift is the vacuum step of a blank, which is the same stack with a layer of HfO₂, less this stack's. The learned potential is poor for open 4f shells, so it melted Y in place of Dy, and only the DFT relaxation tells the two apart. There Dy is trivalent, with its 4f electrons held in the core, so their levels are left out of the gap. The learned potential is poor for open 4f shells, so it melted Y in place of Gd, and only the DFT relaxation tells the two apart. There Gd is trivalent, with its 4f electrons held in the core, so their levels are left out of the gap. Our DFT code has no PAW file of Eu, Gd or Yb with 4f in the core, so VASP calculated these cells. The undoped ones are our DFT code's.", "check_against_measurements": "This method missed its check: for six elements, differences between mean shifts were 0.32 V off, where 0.25 was allowed and predicting no change gives 0.44. That supports a large change's direction, and not its size. The other quantities are unchecked. Measured with Dy alone, in other stacks: about −0.25 V from a 1 nm cap, of which an unknown share reached the interface (Van Elshocht et al., Journal of Vacuum Science and Technology B 27, 209, 2009). Measured with Gd alone, in other stacks: about −0.35 V from a cap of unknown dose, though +0.11 V without the gate's silicon overlayer (Caraveo-Frescas et al., Applied Physics Letters, 2012).", "limits": "There is no silicon channel, gate metal or fixed charge, and the layer was put at the interface by hand. The potentials have no explicit long-range electrostatics. PET-MAD's energies favour large dipoles more than r²SCAN's do, so it probably exaggerates differences between layers. The slab's free faces can set its gap. The melt's height is fixed by an assumed volume for each oxide, which the added thickness mostly repeats.", "note": "This is one small glass. Its step scatters from glass to glass by 0.6 to 1.2 V, depending on the layer, so only the mean of many is a prediction. A state's shares are of its weight inside VASP's PAW spheres, and another division would give other shares.", "caution": "Some of these results are doubtful; see the notes after them.", "zero_of_the_shifts": "The blank only adds HfO₂ to HfO₂, which should shift nothing, yet its vacuum step lies 0.26 ± 0.05 V from that of the stack with no layer, for an unknown cause. So the zero of these shifts is unsure by about that much, and those from the blank were mostly more negative than the measured ones.", "threshold_shift_of_all_cells_V": {"mean": -0.451, "standard_error": 0.075, "cells": 128, "mean_from_the_stack_with_no_layer": -0.186}, "r2SCAN": {"vacuum_step_hafnia_less_silica_eV": -1.099, "slab_gap_eV": 4.262, "highest_filled_state_shares": {"O": 0.93, "Si": 0.0, "Hf": 0.01, "Dy": 0.02, "Gd": 0.03}, "lowest_empty_state_shares": {"O": 0.16, "Si": 0.0, "Hf": 0.81, "Dy": 0.03, "Gd": 0.0}, "threshold_shift_V": 0.131, "largest_force_left_eV_per_angstrom": 0.443, "dopants": {"Dy": {"effective_coordination_number": 5.66, "oxygen_bond_angstrom": 2.299, "share_of_its_oxygens_on_Si": 0.3, "share_of_its_oxygens_on_Hf": 0.7}, "Gd": {"effective_coordination_number": 4.57, "oxygen_bond_angstrom": 2.189, "share_of_its_oxygens_on_Si": 0.8, "share_of_its_oxygens_on_Hf": 0.1}}, "Si_O_Si_bridges": 42, "oxygens_on_one_Si": 12, "O_O_bonds": 0}, "structure_from_the_learned_potentials": {"cell_angstrom": [10.5, 10.5, 29.0], "elements": "O O O Si O O Si O O Si Si Si O O Si Si O Si O Si O Si Si Si O O Si O Si O O O Si Si O O Si O O Si O O Si O O O O O O O O O O Si O Si Si O O Si O O O O O O O O Si O O O O Hf Hf O O O O O O O O Hf Hf O O Hf O O O Hf O O O O Hf Hf O O O O Hf O Hf O O O Hf O Hf Hf O O O O O Hf Hf Hf O O O Hf Hf O O Hf O Hf O O O Hf O Hf O O O O Hf O Hf O Dy O O O Dy O O O O O O Dy Gd O Gd Dy Dy O Dy O", "tags": "01101111001111000100001000001101110101111011110100001100111001111000101021211221222121121211111111222211122221221211122112212211122222112112221111111111111111111111", "positions_angstrom": [[9.99, 1.163, 5.315], [7.81, 2.224, 12.574], [2.541, 1.947, 15.367], [6.334, 0.602, 7.104], [10.228, 8.527, 9.284], [4.212, 8.589, 12.411], [8.558, 5.8, 13.431], [10.122, 2.548, 11.597], [8.33, 4.993, 7.807], [7.31, 4.896, 9.071], [0.905, 3.158, 8.838], [5.826, 7.59, 9.634], [2.949, 6.354, 13.165], [0.006, 4.239, 9.743], [10.016, 8.405, 7.695], [2.273, 7.023, 6.925], [2.165, 5.665, 6.027], [2.792, 7.896, 12.464], [5.89, 4.426, 8.391], [10.462, 2.546, 6.104], [2.137, 4.033, 8.096], [7.879, 7.685, 5.881], [2.475, 4.982, 12.426], [8.198, 4.75, 6.19], [9.816, 9.944, 7.194], [5.176, 10.099, 6.552], [4.969, 8.501, 6.774], [7.59, 0.715, 6.086], [6.798, 2.711, 11.32], [7.032, 6.465, 9.527], [8.616, 7.689, 7.319], [5.739, 3.481, 12.234], [10.175, 4.164, 11.371], [9.877, 9.376, 10.634], [2.608, 6.528, 8.45], [7.535, 3.708, 10.195], [9.007, 10.452, 5.869], [2.835, 3.835, 13.579], [2.923, 5.022, 10.848], [7.039, 10.393, 10.069], [1.75, 1.636, 12.703], [3.49, 7.952, 6.33], [8.126, 0.92, 13.528], [0.878, 4.752, 12.296], [8.593, 10.373, 10.443], [0.383, 3.002, 14.711], [8.546, 9.016, 5.118], [8.934, 5.006, 12.016], [6.987, 0.029, 8.469], [0.841, 7.789, 6.974], [8.214, 6.169, 5.347], [1.482, 3.083, 5.743], [2.234, 7.543, 10.942], [1.831, 2.58, 14.038], [6.249, 7.796, 6.036], [5.566, 3.624, 6.992], [3.063, 6.462, 10.03], [9.658, 0.42, 13.703], [1.534, 2.127, 9.941], [2.477, 4.132, 6.511], [10.492, 2.224, 7.686], [9.886, 6.512, 14.111], [6.38, 8.917, 10.46], [0.548, 10.471, 11.021], [4.634, 6.764, 10.313], [5.664, 2.043, 7.304], [4.088, 3.887, 6.364], [4.992, 8.235, 8.363], [0.86, 1.518, 11.323], [6.736, 4.058, 5.943], [5.056, 2.465, 15.648], [9.41, 3.754, 5.76], [3.618, 0.367, 21.869], [9.199, 0.308, 19.677], [2.205, 5.623, 22.354], [2.456, 2.129, 20.272], [2.56, 9.185, 20.191], [8.826, 2.125, 23.833], [8.828, 9.121, 23.834], [10.219, 2.131, 19.972], [1.09, 0.374, 22.068], [6.341, 3.875, 22.069], [0.768, 9.124, 23.88], [3.796, 3.834, 16.403], [10.122, 0.373, 23.46], [1.811, 8.656, 13.46], [2.106, 5.241, 16.259], [2.206, 9.123, 22.354], [2.431, 5.548, 20.187], [8.827, 5.625, 23.836], [2.785, 0.907, 18.073], [9.05, 3.884, 19.67], [7.768, 9.14, 20.223], [5.036, 2.061, 20.026], [0.074, 6.821, 17.273], [5.283, 0.308, 18.018], [3.778, 7.475, 19.74], [6.469, 2.058, 18.583], [8.869, 7.368, 21.876], [3.576, 9.121, 23.826], [8.87, 0.369, 21.877], [0.768, 2.124, 23.881], [0.676, 8.805, 17.444], [5.056, 7.653, 17.998], [1.344, 5.544, 18.377], [6.342, 0.376, 22.068], [3.616, 3.871, 21.87], [1.088, 3.873, 22.065], [4.869, 7.373, 23.455], [7.715, 2.103, 20.196], [7.458, 9.124, 22.361], [2.204, 2.124, 22.353], [7.736, 5.565, 20.168], [6.016, 2.124, 23.882], [2.62, 3.774, 18.236], [0.053, 3.779, 17.89], [7.862, 1.632, 15.022], [4.869, 0.372, 23.454], [10.122, 3.873, 23.459], [1.255, 2.152, 18.622], [10.165, 8.944, 19.313], [1.091, 7.373, 22.067], [6.343, 7.375, 22.07], [3.935, 3.877, 19.831], [4.869, 3.873, 23.454], [6.016, 5.623, 23.882], [4.932, 8.921, 15.359], [6.458, 9.128, 18.586], [5.103, 3.611, 18.069], [7.456, 2.125, 22.36], [3.574, 2.122, 23.824], [3.576, 5.625, 23.825], [0.769, 5.622, 23.88], [10.122, 7.373, 23.459], [5.082, 9.154, 20.029], [8.975, 7.283, 19.745], [3.618, 7.369, 21.869], [7.721, 3.698, 18.146], [10.23, 5.647, 19.69], [8.867, 3.872, 21.877], [7.457, 5.624, 22.362], [6.016, 9.126, 23.881], [3.805, 0.338, 19.746], [0.08, 0.614, 17.941], [3.639, 7.353, 16.176], [7.691, 7.472, 18.209], [8.287, 4.66, 14.624], [10.052, 9.417, 15.964], [3.897, 0.288, 16.124], [6.371, 1.272, 10.644], [4.953, 5.413, 16.137], [2.363, 9.191, 16.471], [7.79, 0.365, 18.232], [7.29, 6.755, 13.322], [4.918, 5.657, 19.768], [6.534, 3.351, 14.272], [6.0, 8.49, 13.427], [9.596, 8.372, 11.818], [10.267, 8.707, 13.774], [9.837, 1.119, 15.806], [10.409, 5.012, 15.619], [2.445, 7.257, 18.216], [6.33, 5.626, 18.115], [7.122, 10.239, 13.232]]}, "structure_after_r2SCAN": {"cell_angstrom": [10.5, 10.5, 29.0], "elements": "O O O Si O O Si O O Si Si Si O O Si Si O Si O Si O Si Si Si O O Si O Si O O O Si Si O O Si O O Si O O Si O O O O O O O O O O Si O Si Si O O Si O O O O O O O O Si O O O O Hf Hf O O O O O O O O Hf Hf O O Hf O O O Hf O O O O Hf Hf O O O O Hf O Hf O O O Hf O Hf Hf O O O O O Hf Hf Hf O O O Hf Hf O O Hf O Hf O O O Hf O Hf O O O O Hf O Hf O Dy O O O Dy O O O O O O Dy Gd O Gd Dy Dy O Dy O", "tags": "01101111001111000100001000001101110101111011110100001100111001111000101021211221222121121211111111222211122221221211122112212211122222112112221111111111111111111111", "positions_angstrom": [[9.99, 1.163, 5.315], [7.858, 2.305, 12.464], [2.627, 1.842, 15.275], [6.334, 0.602, 7.104], [10.191, 8.51, 9.291], [4.349, 8.54, 12.272], [8.738, 5.734, 13.374], [10.264, 2.458, 11.611], [8.33, 4.993, 7.807], [7.31, 4.896, 9.071], [0.948, 3.088, 8.82], [5.85, 7.582, 9.596], [3.221, 6.23, 13.054], [0.113, 4.163, 9.76], [10.016, 8.405, 7.695], [2.273, 7.023, 6.925], [2.165, 5.665, 6.027], [2.974, 7.782, 12.371], [5.89, 4.426, 8.391], [10.462, 2.546, 6.104], [2.137, 4.033, 8.096], [7.879, 7.685, 5.881], [2.665, 4.859, 12.355], [8.198, 4.75, 6.19], [9.816, 9.944, 7.194], [5.176, 10.099, 6.552], [4.969, 8.501, 6.774], [7.59, 0.715, 6.086], [6.819, 2.749, 11.233], [7.064, 6.477, 9.511], [8.616, 7.689, 7.319], [5.773, 3.616, 12.056], [10.331, 4.071, 11.379], [9.752, 9.359, 10.606], [2.608, 6.528, 8.45], [7.618, 3.694, 10.123], [9.007, 10.452, 5.869], [3.001, 3.663, 13.472], [3.021, 4.9, 10.755], [7.028, 10.452, 10.057], [1.91, 1.446, 12.592], [3.49, 7.952, 6.33], [8.076, 1.013, 13.477], [1.048, 4.674, 12.301], [8.597, 10.48, 10.376], [0.478, 2.834, 14.476], [8.546, 9.016, 5.118], [9.096, 4.922, 11.974], [6.987, 0.029, 8.469], [0.841, 7.789, 6.974], [8.214, 6.169, 5.347], [1.482, 3.083, 5.743], [2.291, 7.414, 10.916], [1.944, 2.411, 13.909], [6.249, 7.796, 6.036], [5.566, 3.624, 6.992], [3.121, 6.364, 9.981], [9.56, 0.346, 13.612], [1.554, 1.962, 9.857], [2.477, 4.132, 6.511], [10.492, 2.224, 7.686], [10.042, 6.518, 13.964], [6.424, 8.922, 10.424], [0.518, 10.317, 11.092], [4.685, 6.705, 10.263], [5.664, 2.043, 7.304], [4.088, 3.887, 6.364], [4.992, 8.235, 8.363], [0.931, 1.374, 11.27], [6.736, 4.058, 5.943], [5.144, 2.266, 14.933], [9.41, 3.754, 5.76], [4.268, 0.142, 21.17], [9.817, 0.109, 19.082], [2.855, 5.399, 21.655], [3.11, 1.918, 19.605], [3.205, 8.966, 19.497], [9.476, 1.9, 23.135], [9.478, 8.896, 23.136], [10.869, 1.914, 19.333], [1.74, 0.149, 21.37], [6.991, 3.65, 21.37], [1.418, 8.9, 23.182], [4.041, 3.659, 15.786], [10.772, 0.148, 22.762], [1.993, 8.496, 13.38], [2.41, 5.109, 15.799], [2.856, 8.899, 21.656], [3.115, 5.368, 19.556], [9.477, 5.4, 23.137], [3.455, 0.678, 17.497], [9.677, 3.648, 19.043], [8.348, 8.96, 19.489], [5.697, 1.839, 19.338], [0.466, 6.738, 17.149], [5.957, 0.094, 17.346], [4.421, 7.228, 19.067], [7.097, 1.856, 17.859], [9.519, 7.143, 21.178], [4.226, 8.896, 23.128], [9.52, 0.144, 21.179], [1.418, 1.9, 23.183], [1.305, 8.73, 17.042], [5.653, 7.361, 17.346], [1.904, 5.367, 17.911], [6.992, 0.151, 21.37], [4.267, 3.646, 21.172], [1.739, 3.649, 21.367], [5.52, 7.149, 22.757], [8.343, 1.863, 19.508], [8.108, 8.9, 21.663], [2.854, 1.9, 21.655], [8.364, 5.354, 19.434], [6.666, 1.899, 23.183], [3.194, 3.608, 17.676], [0.624, 3.614, 17.398], [7.911, 1.728, 14.965], [5.519, 0.148, 22.756], [10.772, 3.648, 22.761], [1.91, 1.934, 17.988], [10.797, 8.779, 18.894], [1.741, 7.148, 21.369], [6.993, 7.15, 21.372], [4.614, 3.619, 19.152], [5.52, 3.648, 22.756], [6.666, 5.398, 23.184], [5.469, 8.745, 14.935], [7.064, 8.871, 17.868], [5.713, 3.368, 17.341], [8.106, 1.9, 21.662], [4.225, 1.897, 23.126], [4.226, 5.4, 23.127], [1.419, 5.398, 23.182], [10.772, 7.148, 22.761], [5.711, 8.901, 19.32], [9.66, 7.034, 18.968], [4.269, 7.144, 21.17], [8.372, 3.461, 17.478], [10.872, 5.363, 19.275], [9.517, 3.647, 21.179], [8.107, 5.4, 21.664], [6.666, 8.901, 23.183], [4.493, 0.1, 19.095], [0.784, 0.324, 17.466], [4.132, 7.18, 15.58], [8.277, 7.252, 17.5], [8.559, 4.625, 14.602], [10.454, 9.237, 15.709], [4.434, 0.131, 15.542], [6.33, 1.316, 10.592], [5.323, 5.108, 15.383], [2.91, 9.029, 15.944], [8.525, 0.234, 17.477], [7.331, 6.456, 13.222], [5.562, 5.4, 19.089], [6.631, 3.611, 14.056], [6.367, 8.399, 12.92], [9.237, 8.389, 11.756], [10.441, 8.687, 13.556], [9.905, 0.934, 15.696], [10.693, 4.849, 15.353], [3.02, 7.051, 17.606], [6.954, 5.388, 17.443], [6.975, 10.446, 13.093]]}, "notes_on_the_results": {"known_limit": "Where our DFT code holds a lanthanide's 4f shell in the core, it uses pslibrary's PAW files with an added f projector. That projector was set by agreement with VASP, so a repeat in VASP isn't wholly independent. "}, "run_times": ["melt and quench of 2 cells with the learned potential PET-MAD, 64 runs (164 atoms): 3,601 to 6,739 s each on 4 vCPUs (AMD EPYC).", "r²SCAN relaxation in VASP, 128 runs (164 atoms): 1,107 to 6,938 s each on 16 vCPUs (AMD EPYC, Intel Xeon).", "HSE06 single point in VASP, 4 runs (164 atoms): 1,391 to 2,169 s each on 16 vCPUs (AMD EPYC, Intel Xeon)."]}